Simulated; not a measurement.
{"formula": "CeFe2Br8", "space_group": "C2/m", "property": "band gap", "method": {"name": "HSE06, without phonons or spin–orbit coupling", "program": "dft", "known_error": "In our tests on 44 magnetic insulators of 3d metals, HSE06 missed the measured gap, mostly an edge of absorption, by 0.7 eV on average, and was usually too wide."}, "notes": ["Whether the gap is direct is judged in the zone of the magnetic cell, which is twice as large as the crystal's primitive cell and folds its bands.", "The remaining notes are on the crystal's structure and ground state.", "r²SCAN leaves the 4f electron of trivalent Ce at the Fermi level, which can make an insulator a metal. A partly filled 4f shell has several states in r²SCAN, and a calculation can end in one that is up to 0.1 eV per atom above the lowest.", "r²SCAN+U+rVV10 can choose the wrong magnetic order, or give one to a crystal that really has none."], "caution": "The crystal's structure or ground state is in some doubt; see the notes after the results.", "values": {"band_gap_eV": 0.52, "gap_type": "indirect, but nearly direct", "least_direct_gap_eV": 0.54, "sizes_of_the_largest_moments_within_atomic_spheres_μB": {"Fe": 3.69, "Ce": 0.79, "Br": 0.11}}, "structure": {"cell": {"a": 13.714, "b": 7.885, "c": 6.492, "beta": 91.27}, "sites": [["Ce", "2a", 0, 0, 0], ["Fe", "4i", 0.1812, 0, 0.6243], ["Br", "4i", 0.1748, 0, 0.2419], ["Br", "4i", 0.342, 0, 0.745], ["Br", "8j", 0.0834, 0.2451, 0.7443]], "relaxed_in": "r²SCAN+U+rVV10 (U = 2.5 eV on Fe)", "starting_structure": "a calculated one from the Alexandria database"}, "ground_state": {"method": "r²SCAN+U+rVV10", "program": "dft", "energy_above_hull_meV_per_atom": 106, "band_gap_eV": 0.65, "magnetic_order": "antiferromagnetic"}, "notes_on_the_results": {"notes": ["The remaining notes are on the crystal's structure and ground state.", "The crystal's relaxation moved far from the starting structure."]}, "run_times": {"this_property": ["HSE06 single point with band energies, 2 runs (22 atoms, 16 k-points, bands at 5 k-points, spin-polarised): 14 to 20 min each on 32 vCPUs.", "PBEsol+U single point, with its SCF unconverged (22 atoms, 9 k-points, spin-polarised): 3.2 min on 4 vCPUs (Intel Xeon).", "PBEsol+U single point, 2 runs (22 atoms, 9 k-points, spin-polarised): 47 s to 7.3 min each on 4 vCPUs (Intel Xeon).", "PBEsol+U search for the lowest filling of the orbitals (22 atoms, 9 k-points, spin-polarised, light settings): 3.5 min on 4 vCPUs (Intel Xeon).", "Together these used 19 vCPU-hours."]}}